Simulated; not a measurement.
{"formula": "Nb2AlB6", "space_group": "P6/mmm", "property": "plasma frequency and Fermi velocity", "method": {"name": "r²SCAN", "program": "The DFT code and BoltzTraP2 26.3.1", "known_error": "In our tests on 28 metals, its plasma frequencies missed the measured ones by 13% in the median and were mostly too high, most of all in the magnets Fe and FeSn, at 1.7 and 2.6 times the measured."}, "notes": ["BoltzTraP2 interpolated the bands from 220 irreducible k-points. The sums over the Fermi surface are at 300 K, without spin–orbit coupling. The plasma frequency is Drude's, unscreened. All electrons are taken to have one mean free path λ, which isn't calculated. Correlations that make electrons heavier are left out."], "caution": "The crystal's structure or ground state is in some doubt; see the notes after the results.", "structure": {"cell": {"a": 5.288, "c": 3.325}, "sites": [["Nb", "2c", "1/3", "2/3", 0], ["Al", "1a", 0, 0, 0], ["B", "6k", 0.3293, 0, 0.5]], "relaxed_in": "r²SCAN", "starting_structure": "a calculated one from the Alexandria database"}, "values": {"plasma_frequency_eV": 5.83, "rms_fermi_velocity_1e5_m_per_s": 7.16, "resistivity_times_mean_free_path_1e-16_ohm_m2": 10.8, "lowest_plasma_frequency_eV": 5.35, "highest_plasma_frequency_eV": 6.05, "resistivity_times_mean_free_path_along_best_axis_1e-16_ohm_m2": 10.4, "resistivity_times_mean_free_path_along_worst_axis_1e-16_ohm_m2": 11.9}, "ground_state": {"method": "r²SCAN", "program": "dft", "energy_above_hull_meV_per_atom": 64, "magnetic_order": "none"}, "notes_on_the_results": {"notes": ["The plasma frequency is 6.05 eV in the ab plane and 5.35 along c, with a root mean square of 5.83. On their own k-mesh, these sums have 0.23 states per eV and atom at the Fermi level.", "The resistivity times λ is 10.4 × 10⁻¹⁶ Ω m² in the ab plane and 11.9 along c, with a harmonic mean of 10.8.", "The remaining notes are on the crystal's structure and ground state.", "Another structure of this formula, one from the Materials Project in space group P6/mmm too but with its atoms arranged differently, lies 21 meV per atom below the crystal."]}, "run_times": {"this_property": ["r²SCAN single point with band energies, 2 runs (9 atoms, 768 k-points): 7 s (bands at 96 k-points) and 8 s (bands at 220 k-points) on 4 vCPUs (AMD EPYC).", "r²SCAN single point with band energies (9 atoms, 768 k-points, bands at 320 k-points): 4 s on 16 vCPUs (AMD EPYC).", "BoltzTraP2, band interpolation and Boltzmann transport, 2 runs (9 atoms, 4 bands): 10 s (96 irreducible k-points) and 10 s (220 irreducible k-points) on 4 vCPUs (AMD EPYC).", "Together these used 3.4 vCPU-minutes."]}}